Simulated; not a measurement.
{"material": "amorphous SiTiO₄ on Si", "family": "amorphous insulators on silicon, germanium and other cubic channels", "design": {"channel": "Si", "host": "Si", "guest": "Ti", "share": 0.5, "nitrogen": 0}, "what": "band alignment of amorphous SiTiO₄ and Si(001), as the mean of 10 stacks", "method": "A stack is periodic, with two abrupt interfaces on Si(001), and has no native oxide, interlayer, hydrogen or fixed charge. The insulator has just enough extra anions to take the electrons of the faces' cut bonds. The insulator was melted and quenched between the faces by the learned potential PET-MAD, with every mass set to 25 u, under restraints that keep the channel whole, its back bonds free of anions, the anions apart and the film unpolarised. Then r²SCAN relaxed it for up to about eight steps at one k-point, with the channel's inner planes held, and lined up the two sides by the potentials at their atoms. The insulator's edges are medians over 6 cells of the glass alone, which PET-MAD quenched and r²SCAN relaxed. They are from PBE0 with 1/ε∞ of exact exchange, in one snapshot of PET-MAD's zero-point and 300 K vibrations. The channel's edges are HSE06's at r²SCAN's lattice, with the valence edge raised as spin–orbit coupling raises r²SCAN's. The code is our DFT code, but for the channel's lattice and spin–orbit shift and the glass's ε∞, which are VASP's. The optical permittivity is from r²SCAN in VASP.", "check_against_measurements": {"summary": "This method failed its check, against internal photoemission from one group on 12 channels and photoemission from seven groups on silicon. Between channels, a change in the insulator's conduction edge over the channel's valence edge was 0.68 eV off (root mean square), where 0.5 was allowed and predicting no change gives 0.70. A change of insulator was 0.69 eV off for electrons, against 0.64, and 0.87 for holes, against 0.92. Without silica, both were about twice as far off as predicting no change. Against internal photoemission, the conduction edges of insulators other than silica lay 0.5 eV too low on silicon, on average, and 0.5 eV too high on germanium. Barriers for holes were 0.7 eV too high on average, and Al₂O₃'s and HfO₂'s on silicon 0.9 to 2.3 eV too high. Nine of the alloy channels weren't compared, SiGe among them. The channel's gap, which the barrier for electrons subtracts, is unchecked, as are the density, the permittivity and the bonds.", "properties": {}}, "caveats": ["The potential feels no long-range field, and it sets where the ions near the interface end up, and so the interface's dipole. Melting eight pairs again in r²SCAN moved their mean barriers by up to 0.7 eV, and the standard errors leave that out.", "A stack has a gap if r²SCAN gives it over 0.3 eV at its one k-point. The others are averaged in, and the mean is unsound if they are the majority.", "By our own rule, a cell is partly crystallised if its cations' strongest Bragg peak is over half a perfect crystal's. Glassy ones have 0.15 to 0.4 of it, and some lie between.", "The hybrid's gaps of these glasses can miss those of real films by about 2 eV either way. Silica's is 9.9 eV against a measured 8.9 (Afanas'ev and Stesmans, 2000)."], "against_photoemission": "This very pair wasn't compared. In the check's Si₀.₆Hf₀.₄O₂ on Si, the insulator's conduction edge over the channel's valence edge is 0.28 eV above one group's measured value, and the barrier for holes is 1.22 eV above one group's measured value. In the check's SiO₂ on Si, the insulator's conduction edge over the channel's valence edge is 0.11 eV below the median of 3 series of measurements (whose values span 0.2 eV), and the barrier for holes is 1.13 eV above the median of 5 series of measurements (whose values span 0.5 eV). In the check's TiO₂ on Si, the barrier for holes is 1.13 eV above one group's measured value. This design may miss by another amount.", "percent_of_stacks_with_a_gap": 40.0, "channel_gap_ev": 1.117, "values": {"electron_barrier_ev": null, "hole_barrier_ev": null, "insulator_gap_ev": 6.579, "density_g_cm3": 2.429, "optical_permittivity": 2.849}, "standard_errors_of_sampling": {"electron_barrier_ev": 0.108, "hole_barrier_ev": 0.112, "insulator_gap_ev": 0.156, "density_g_cm3": 0.047, "optical_permittivity": 0.031}, "standard_deviation_between_stacks_ev": 0.235, "with_the_glass_edges_from": {"r2scan": {"electron_barrier_ev": null, "hole_barrier_ev": null}, "hse06": {"electron_barrier_ev": null, "hole_barrier_ev": null}, "dielectric_dependent_pbe0_at_rest": {"electron_barrier_ev": null, "hole_barrier_ev": null}}, "partly_crystallised_but_counted_with_the_rest": {"stacks": "0 of 10", "cells_of_the_glass": "0 of 6"}, "definitions": "The barrier for holes is the channel's valence edge less the insulator's, and that for electrons is the insulator's conduction edge less the channel's. By our own rule, the glass's valence edge passes over one filled level for every 20 anions, which in oxides usually puts it 0.2 to 0.7 eV under the highest, and with nitrogen can put it further. Its conduction edge passes over up to as many empty levels that are spread over fewer than ten atoms.", "notes_on_the_results": {"why_null": "Most of this design's stacks have no gap, so charge can cross their interfaces and pin the line-up. The mean barriers are left null, as are those of each stack with no gap."}, "run_times": ["r²SCAN and HSE06 on the channel's crystal in our DFT code (8 atoms): 26 s on 16 vCPUs (Intel Xeon).", "melt, quench and vibrations of the glass with PET-MAD, 6 runs (108 atoms): 1,523 to 1,794 s each on 4 vCPUs (AMD EPYC).", "r²SCAN relaxation of the glass in our DFT code, 6 runs (108 atoms): 120 to 545 s each on 16 vCPUs (AMD EPYC, Intel Xeon).", "levels of the glass in our DFT code, once with HSE06 and twice with dielectric-dependent PBE0, 6 runs (108 atoms): 301 to 599 s each on 16 vCPUs (AMD EPYC, Intel Xeon).", "melt and quench of the insulator on the channel with PET-MAD, 10 runs (224 atoms): 562 to 3,390 s each on 16 vCPUs (AMD EPYC, Intel Xeon).", "r²SCAN relaxation of the stack in our DFT code, 10 runs (224 atoms): 168 to 427 s each on 16 vCPUs (AMD EPYC, Intel Xeon)."]}